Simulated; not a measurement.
{"formula": "KHg2MnCl8", "space_group": "P-1", "property": "effective masses", "method": {"name": "r²SCAN+U+rVV10 without spin–orbit coupling or phonons, as the bare bands' conductivity masses, averaged over each edge's carriers at 300 K", "program": "The DFT code and BoltzTraP2 26.3.1"}, "notes": ["A carrier's mass is the harmonic mean over directions.", "The distance to the next band is the least at one k-point, among the states within 0.1 eV of the edge.", "The moments are held in their order, which a real crystal may have lost at 300 K. Another order, even of nearly the same energy, can halve or double a heavy mass.", "Values are capped at 50 mₑ. A heavier mass is only rough, and the interpolation's noise can make it far too light.", "These masses can depend strongly on the U, and with the same U two codes differed by a quarter in one of our tests. Real carriers in such a crystal may hop as small polarons, which are left out.", "The remaining notes are on the crystal's structure and ground state.", "In our tests on five chlorides and bromides, the gap in r²SCAN with a U was up to 1.5 eV too narrow.", "r²SCAN+U+rVV10 can choose the wrong magnetic order, or give one to a crystal that really has none."], "caution": "Some of these results are doubtful; see the notes after them.", "values": {"electron_mass_mₑ": 10, "electron_masses_by_direction_mₑ": {"at 10° from [101]": 5.7, "at 21° from [110]": 9.5, "at 6° from [1−1−1]": "over 50"}, "electron_density_of_states_mass_mₑ": 8.3, "effective_density_of_conduction_states_at_300_K_per_cm3": 6e+20, "distance_to_the_next_conduction_band_of_its_spin_eV": 1.36, "hole_mass_mₑ": 7.2, "hole_masses_by_direction_mₑ": {"at 9° from [1−10]": 4.4, "at 10° from the normal to the ab plane": 6.3, "at 11° from [110]": 33}, "hole_density_of_states_mass_mₑ": 7.6, "effective_density_of_valence_states_at_300_K_per_cm3": 5.2e+20, "distance_to_the_next_valence_band_of_its_spin_eV": 0.03}, "structure": {"cell": {"a": 6.326, "b": 6.145, "c": 8.748, "alpha": 112.15, "beta": 92.32, "gamma": 102.2}, "sites": [["K", "1a", 0, 0, 0], ["Hg", "2i", 0.4733, 0.7227, 0.225], ["Mn", "1b", 0, 0, 0.5], ["Cl", "2i", 0.0719, 0.6658, 0.224], ["Cl", "2i", 0.2232, 0.8884, 0.6623], ["Cl", "2i", 0.2925, 0.2682, 0.4801], ["Cl", "2i", 0.4929, 0.284, 0.089]], "relaxed_in": "r²SCAN+U+rVV10 (U = 1.7 eV on Mn)", "starting_structure": "a calculated one from the Alexandria database"}, "ground_state": {"method": "r²SCAN+U+rVV10", "program": "dft", "energy_above_hull_meV_per_atom": 45, "magnetic_order": "antiferromagnetic"}, "notes_on_the_results": {"notes": ["Electrons: 5.65 mₑ at 10° from [101], 9.48 at 21° from [110] and 61 at 6° from [1−1−1], with a harmonic mean of 10.0. Their density-of-states mass, with all bands and valleys, is 8.27 mₑ. At the edge's own wavevector, the next band of its spin lies 1.78 eV higher. Among the states within 0.1 eV of the edge, that vertical distance falls to about 1.36 eV.", "The gap of these bands, 1.22 eV, is well under HSE06's, 2.25, but HSE06 can overstate the gaps of such compounds, so either may be the nearer.", "The magnetic cell is twice as large as the crystal's primitive cell. That folds the bands, so the next band can be the same one, brought from another wavevector.", "The remaining notes are on the crystal's structure and ground state.", "The crystal's relaxation moved far from the starting structure."], "on_the_method": {"known_error": "We have no test on magnets or on bands as narrow as its electrons' and holes', whose masses depend strongly on the functional and the U, and whose real carriers often hop as small polarons."}}, "run_times": {"this_property": ["r²SCAN+U+rVV10 single point with band energies, 6 runs (24 atoms, 72 k-points, spin-polarised): from 32 s (bands at 1 k-point) to 2.2 min (bands at 286 k-points) on 16 vCPUs (Intel Xeon), summing to 8.8 min.", "BoltzTraP2, band interpolation and Boltzmann transport (24 atoms, 14 bands, 398 irreducible k-points): 3 s on 4 vCPUs (AMD EPYC).", "Together these used 2.4 vCPU-hours."]}}